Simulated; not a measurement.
{"formula": "Sr2SiO4", "space_group": "Pnma", "property": "elastic stiffness", "method": {"name": "r²SCAN, from the stresses under small strains with the atoms relaxed, at 0 K", "program": "dft", "known_error": "In our tests of r²SCAN on semiconductors and insulators without moments, the bulk modulus was typically 6% from the measured one (167 crystals), and the shear modulus 4%, mostly too high (57)."}, "notes": ["The remaining notes are on the crystal's structure and ground state.", "A real form can lie above another if it is made at high pressure or temperature. DFT can also misrank two forms, as r²SCAN puts rutile above anatase, and hcp Co above bcc.", "The gap in r²SCAN is typically 20 to 30% too narrow, by our tests."], "caution": "Some of these results are doubtful; see the notes after them.", "structure": {"cell": {"a": 7.076, "b": 5.601, "c": 9.82}, "sites": [["Sr", "4c", 0.0038, 0.25, 0.1965], ["Sr", "4c", 0.3449, 0.25, 0.9253], ["Si", "4c", 0.2788, 0.25, 0.5795], ["O", "4c", 0.0072, 0.25, 0.9259], ["O", "4c", 0.1844, 0.25, 0.426], ["O", "8d", 0.1982, 0.012, 0.6549]], "relaxed_in": "r²SCAN", "starting_structure": "a calculated one from the Materials Project"}, "values": {"bulk_modulus_GPa": null, "shear_modulus_GPa": null, "young_modulus_GPa": null, "poisson_ratio": null, "elastically_stable": null, "elastic_constants_GPa": null, "density_g_per_cm3": 4.56}, "measured": ["Measured: density 4.5 g/cm³ (orthorhombic, 298 K).", "Measured: density 4.506 g/cm³ (orthorhombic)."], "ground_state": {"method": "r²SCAN", "program": "dft", "energy_above_hull_meV_per_atom": 6, "magnetic_order": "none"}, "notes_on_the_results": {"notes": ["A strain of about 1% moves atoms by up to 0.35 Å, and that cell ends about 3 meV per atom below the relaxed crystal. So the crystal is unstable, or only a small barrier keeps it from a lower structure, and there are no reliable elastic constants. Atoms of the site O3, counting that element's sites in the structure's order, move furthest, one of them roughly along [10−1], under the strain ε₁ = +1%, ε₄ = +1.5% (x along a and y in the plane of a and b).", "A linear fit to the stresses all the same gives, in GPa, C₁₁ = 200, C₁₂ = 49.6, C₁₃ = 50.4, C₂₂ = 143, C₂₃ = 53.7, C₃₃ = 142, C₄₄ = −65.3, C₅₅ = 52.1, C₆₆ = 47.2 (atoms relaxed under strains of about 1%, x along a and y in the plane of a and b). By those the crystal would be mechanically unstable. These numbers may be far off, and don't count as results.", "That fit includes the lower structure's stress, so its numbers aren't this crystal's.", "The remaining notes are on the crystal's structure and ground state.", "The crystal lies 6 meV per atom above another structure of this formula, one from the Materials Project in space group P2_1/c."]}, "run_times": {"this_property": ["r²SCAN relaxation in a fixed cell for the elastic constants, 6 runs (28 atoms, 48 k-points): from 32 s to 2.0 min (both of those: 6 steps) on 16 vCPUs, summing to 7.3 min."]}}